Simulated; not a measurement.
{"formula": "Mg3Al11", "space_group": "Immm", "property": "electric field gradients and quadrupole couplings", "method": {"name": "r²SCAN", "program": "dft", "known_error": "In our tests on 74 crystals, 83 quadrupole couplings of various elements lay typically 10% from the measured ones, and within 25% four times in five, though small ones can be far off."}, "notes": ["The gradients are for atoms at rest. Vzz is the tensor's principal value of largest size. A coupling is the size of eQVzz/h, for the isotope's tabulated quadrupole moment Q (Stone, IAEA, INDC(NDS)-0833, 2021). A site's number counts its element's sites in the structure's order."], "caution": "Some of these results are doubtful; see the notes after them.", "values": {"sites": {"Mg1": {"Vzz_1e21_V_per_m2": 1.08, "asymmetry": 0.57, "isotope": "25Mg", "quadrupole_coupling_size_MHz": 5.18, "highest_NQR_line_MHz": 1.47}, "Mg2": {"Vzz_1e21_V_per_m2": -0.38, "asymmetry": 0.48, "isotope": "25Mg", "quadrupole_coupling_size_MHz": 1.83, "highest_NQR_line_MHz": 0.527}, "Al1": {"Vzz_1e21_V_per_m2": 0.91, "asymmetry": 0.78, "Vzz_axis": "along c", "isotope": "27Al", "quadrupole_coupling_size_MHz": 3.23, "highest_NQR_line_MHz": 0.884}, "Al2": {"Vzz_1e21_V_per_m2": 0.67, "asymmetry": 0.01, "Vzz_axis": "along b", "isotope": "27Al", "quadrupole_coupling_size_MHz": 2.38, "highest_NQR_line_MHz": 0.714}, "Al3": {"Vzz_1e21_V_per_m2": 0.74, "asymmetry": 0.18, "Vzz_axis": "towards a neighbouring Al", "isotope": "27Al", "quadrupole_coupling_size_MHz": 2.61, "highest_NQR_line_MHz": 0.778}, "Al4": {"Vzz_1e21_V_per_m2": -0.54, "asymmetry": 0.53, "Vzz_axis": "at 22° to its shortest bond (to Al)", "isotope": "27Al", "quadrupole_coupling_size_MHz": 1.93, "highest_NQR_line_MHz": 0.551}}}, "structure": {"cell": {"a": 4.244, "b": 10.551, "c": 11.408}, "sites": [["Mg", "2a", 0, 0, 0], ["Mg", "4i", 0, 0, 0.2824], ["Al", "2d", 0.5, 0, 0.5], ["Al", "4h", 0, 0.1584, 0.5], ["Al", "8l", 0, 0.2854, 0.1534], ["Al", "8l", 0, 0.3744, 0.3722]], "relaxed_in": "r²SCAN", "starting_structure": "a calculated one from the Alexandria database"}, "ground_state": {"method": "r²SCAN", "program": "dft", "energy_above_hull_meV_per_atom": 80, "magnetic_order": "none"}, "notes_on_the_results": {"notes": ["At Al1, a coarser mesh of k-points changes the gradient by 8%.", "At Al2, a coarser mesh of k-points changes the gradient by 7%.", "At Al3, a coarser mesh of k-points changes the gradient by 7%.", "At Al4, a coarser mesh of k-points changes the gradient by 17%.", "By Löwdin's projections, Al1's p orbital along the axis of Vzz holds 0.82 electrons, and the two across it 0.74 each on average; Al2's p orbital along the axis of Vzz holds 0.73 electrons, and the two across it 0.77 each on average; Al3's p orbital along the axis of Vzz holds 0.69 electrons, and the two across it 0.74 each on average. These counts move charge from anions to cations, so they compare only between sites with like neighbours, and to about 0.03 electron. In our tests an imbalance of under 0.2 electron followed the gradient poorly.", "At Mg1 and Mg2, a coarser mesh of k-points may change the gradient by up to a quarter, or by 0.04 × 10²¹ V/m² where it is small."]}, "run_times": {"this_property": ["r²SCAN single point with electric field gradients, 2 runs (14 atoms): 5 s (768 k-points) and 5 s (375 k-points) on 16 vCPUs (AMD EPYC).", "r²SCAN single point (14 atoms, 375 k-points): 7 s on 16 vCPUs (AMD EPYC).", "Together these used 4.5 vCPU-minutes."]}}